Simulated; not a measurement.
{"formula": "Rb3BaMg2F9", "space_group": "P-3m1", "property": "effective masses", "method": {"name": "r²SCAN without spin–orbit coupling or phonons, as the bare bands' conductivity masses, averaged over each edge's carriers at 300 K", "program": "The DFT code and BoltzTraP2 26.3.1", "known_error": "We have no test on bands as narrow as its holes', whose masses depend strongly on the functional, and whose real carriers often hop as small polarons, while in our tests the electrons' masses of 12 semiconductors were 8% off HSE06's."}, "notes": ["A carrier's mass is the harmonic mean over directions.", "The distance to the next band is the least at one k-point, among the states within 0.1 eV of the edge.", "Values are capped at 50 mₑ. A heavier mass is only rough, and the interpolation's noise can make it far too light.", "The remaining notes are on the crystal's structure and ground state.", "The gap of a halide in r²SCAN is typically 25 to 35% too narrow, by our tests."], "values": {"electron_mass_mₑ": 0.61, "electron_masses_by_direction_mₑ": {"in the ab plane": 0.59, "along c": 0.66}, "electron_density_of_states_mass_mₑ": 0.6, "effective_density_of_conduction_states_at_300_K_per_cm3": 1.2e+19, "conduction_bottom_at": "Γ", "distance_to_the_next_conduction_band_eV": 1.26, "hole_mass_mₑ": 13, "hole_masses_by_direction_mₑ": {"in the ab plane": 9.1, "along c": "over 50"}, "hole_density_of_states_mass_mₑ": 19, "effective_density_of_valence_states_at_300_K_per_cm3": 2.1e+21, "valence_top_at": "A", "distance_to_the_next_valence_band_eV": 0.0}, "structure": {"cell": {"a": 5.989, "c": 8.016}, "sites": [["Rb", "1a", 0, 0, 0], ["Rb", "2d", "1/3", "2/3", 0.2843], ["Ba", "1b", 0, 0, 0.5], ["Mg", "2d", "1/3", "2/3", 0.8561], ["F", "3e", 0.5, 0, 0], ["F", "6i", 0.1793, 0.8207, 0.7131]], "relaxed_in": "r²SCAN", "starting_structure": "a calculated one from the Alexandria database"}, "ground_state": {"method": "r²SCAN", "program": "dft", "energy_above_hull_meV_per_atom": 60, "magnetic_order": "none"}, "notes_on_the_results": {"notes": ["Holes, whose edge lies at A: 9.06 mₑ in the ab plane and 58 along c, with a harmonic mean of 12.6. Their density-of-states mass, with all bands and valleys, is 19.3 mₑ. Two bands meet at the edge, to within 5 meV."]}, "run_times": {"this_property": ["r²SCAN single point with band energies, 2 runs (15 atoms, 36 k-points): 20 s (bands at 31 k-points) and 25 s (bands at 42 k-points) on 4 vCPUs (Intel Xeon).", "r²SCAN single point with band energies, 3 runs (15 atoms, 36 k-points): from 12 s (bands at 170 k-points) to 20 s (bands at 320 k-points) on 16 vCPUs (Intel Xeon), summing to 45 s.", "BoltzTraP2, band interpolation and Boltzmann transport (15 atoms, 10 bands, 215 irreducible k-points): 6 s on 4 vCPUs (Intel Xeon).", "Together these used 15 vCPU-minutes."]}}